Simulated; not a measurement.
{"formula": "SrCa2IrO5", "space_group": "Immm", "property": "Mössbauer parameters", "of": {"nucleus": "193Ir"}, "method": {"name": "r²SCAN", "program": "dft", "known_error": "These runs use the DFT code's usual PAW data, as the ground state did."}, "notes": ["The hyperfine field rests on the calculated magnetic order, leaves out its orbital and dipolar parts, which can be as large, and isn't given as a value. It has hardly been tested at this nucleus, and may be several times off.", "Spin–orbit coupling is left out, which can move the gradients at and beside Ir. In our tests it moved some heavy elements' by next to nothing, and Bi's in Bi₂Se₃ by over half.", "The gradients are those of the magnetic state, whose order, uneven filling of the orbitals or slight distortion can give a site a gradient or an asymmetry that the structure's symmetry forbids.", "The gradient at Ir depends on how its open d shell is filled, which spin–orbit coupling, left out here, can change. In our tests on four salts of Fe with nearly degenerate d orbitals, the splittings were mostly 1.6 to 3 times too large.", "The remaining notes are on the crystal's structure and ground state.", "The ground state leaves out spin–orbit coupling, which may narrow its gap.", "r²SCAN can choose the wrong magnetic order, or give one to a crystal that really has none."], "caution": "The crystal's structure or ground state is in some doubt; see the notes after the results.", "structure": {"cell": {"a": 3.746, "b": 5.716, "c": 11.318}, "sites": [["Sr", "2a", 0, 0, 0], ["Ca", "4j", 0.5, 0, 0.2855], ["Ir", "2c", 0.5, 0.5, 0], ["O", "2d", 0.5, 0, 0.5], ["O", "8l", 0, 0.2425, 0.3669]], "relaxed_in": "r²SCAN", "starting_structure": "a calculated one from the Alexandria database"}, "values": {"sites": {"Ir": {"isomer_shift_mm_per_s": -0.82, "quadrupole_splitting_mm_per_s": 1.54, "Vzz_1e21_V_per_m2": 9.88, "asymmetry": 0.27, "Vzz_axis": "along a (towards a neighbouring O)", "contact_hyperfine_field_T": null}}}, "ground_state": {"method": "r²SCAN", "program": "dft", "energy_above_hull_meV_per_atom": 52, "magnetic_order": "antiferromagnetic"}, "notes_on_the_results": {"notes": ["The parameters are for atoms at rest. Velocities are for the γ ray of 73 keV. The splitting has the sign of eQVzz, for the ground level's tabulated quadrupole moment Q of +751 mb (Stone, IAEA, INDC(NDS)-0833, 2021).", "At Ir the calculation gives a contact hyperfine field of size 21.5 T.", "By Löwdin's projections in the DFT code, Ir's d orbitals hold 7.04 electrons, and dxy + dx²−y² − (dxz + dyz)/2 − dz² is +0.36, with z along the axis of Vzz. These counts move charge from anions to cations, so they compare only between sites with like neighbours, and to about 0.03 electron. A positive imbalance makes Vzz more positive, but uneven p orbitals, which aren't counted, often outweigh it.", "The isomer shift is against Ir metal, from the density at the nucleus by a straight line that is fitted to the measured shifts of 7 sites. So few sites make the known error itself unsure, and five of them are complex ions, which we calculated in salts of our own choice.", "The remaining notes are on the crystal's structure and ground state.", "In r²SCAN, a gap as narrow as this crystal's is often half the real one, or less."]}, "run_times": {"this_property": ["r²SCAN single point with electric field gradients (36 atoms, 108 k-points, spin-polarised): 25 s on 16 vCPUs (Intel Xeon).", "r²SCAN single point (36 atoms, 108 k-points, spin-polarised): 2.6 min on 16 vCPUs (Intel Xeon).", "Together these used 48 vCPU-minutes."]}}